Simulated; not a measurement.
{"formula": "ZnGa2Al", "space_group": "P4/mmm", "property": "Bader charges", "method": {"name": "r²SCAN, with Bader's analysis of the density", "program": "our DFT code", "known_error": "In our tests on over 100 crystals, our DFT code's and VASP's mean charges of an element differed by 0.01 e in the median, and by about 0.3 e at most, in perchlorates, where our DFT code's match a calculation with all the electrons."}, "notes": ["A Bader charge is not an oxidation state: in a salt it's usually smaller, and in an alloy it also counts how the atoms share the space.", "Our own script averages the atoms' charges, and gives any maximum of the density on a bond between two like atoms of a non-metal or metalloid to those atoms.", "Electrons between the atoms, as in an electride, count as an atom's unless the density has a maximum there."], "structure": {"cell": {"a": 4.067, "c": 3.936}, "sites": [["Zn", "1a", 0, 0, 0], ["Ga", "2e", 0, 0.5, 0.5], ["Al", "1c", 0.5, 0.5, 0]], "relaxed_in": "r²SCAN", "starting_structure": "a calculated one from the Alexandria database"}, "values": {"mean_charges_e": {"Zn": -0.06, "Ga": -0.34, "Al": 0.74}, "mean_basin_volumes_Å3": {"Zn": 15.5, "Ga": 18.2, "Al": 13.3}}, "ground_state": {"method": "r²SCAN", "program": "our DFT code", "energy_above_hull_meV_per_atom": 108, "magnetic_order": "none"}, "run_times": {"this_property": ["Our DFT code, r²SCAN single point with Bader charges (4 atoms, 3,168 k-points): 25 s on 4 vCPUs (Intel Xeon)."]}}